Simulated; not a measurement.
{"formula": "CaAu6Zn4", "space_group": "P-6m2", "property": "optical response and colour of a metal", "method": {"name": "r²SCAN", "program": "dft", "known_error": "In our tests on 21 metals, its reflectance near 633 nm missed the measured one by 4 percentage points in the median, but by 19 to 28 in copper, TiN and AuAl₂, and in an earlier test by 38 in VN."}, "notes": ["The spectrum is that of independent particles, without local fields or spin–orbit coupling. The free electrons' damping isn't calculated, but taken as 0.1 eV. The transitions between bands are smeared by 0.1 eV, and their lifetimes, which would smooth peaks and dips, are left out.", "A reflectance is a flat surface's at normal incidence, and the colour is that of its mirror reflection in daylight. They and ε are means over polarisations. The film is free-standing and has that mean ε, and the sunlight is AM1.5G. The sphere is far smaller than the wavelength, and a value for a range is a mean over photon energy.", "r²SCAN puts the filled d bands of Au too high, so any transitions from them begin too low, in a true metal by some tenths of an eV.", "The lowest plasmon is taken as the first energy at which ε₁ rises through zero with an ε₂ under 2, or under 5 if that zero is sharp."], "structure": {"cell": {"a": 7.479, "c": 4.071}, "sites": [["Ca", "1a", 0, 0, 0], ["Au", "3j", 0.5335, 0.4665, 0], ["Au", "3k", 0.1932, 0.8068, 0.5], ["Zn", "1c", "1/3", "2/3", 0], ["Zn", "3k", 0.7997, 0.2003, 0.5]], "relaxed_in": "r²SCAN", "starting_structure": "a calculated one from the Alexandria database"}, "values": {"unscreened_plasma_energy_of_free_electrons_eV": 5.65, "least_unscreened_plasma_energy_over_polarisations_eV": 5.59, "polarisation_of_plasmon_and_onset": "none, as they are those of the mean ε", "lowest_plasmon_eV": null, "interband_onset_eV": null, "reflectance_percent": {"450 nm": 70, "550 nm": 81, "633 nm": 82, "650 nm": 82}, "permittivity_at_633_nm": {"ε1": -21, "ε2": 13}, "interband_ε2": {"0.5 eV": 95, "0.75 eV": 70, "1 eV": 58, "1.25 eV": 37, "1.5 eV": 24, "2 eV": 12, "3 eV": 4.8, "5 eV": 5.1}, "plasmonic_quality_−ε1/ε2_at_633_nm": 1.7, "colour_CIELAB": {"L*": 92, "a*": -2, "b*": 8, "C*": 8}, "sunlight_absorbed_by_an_opaque_piece_percent": 21, "daylight_through_a_10_nm_film_percent": 32, "width_of_hyperbolic_range_eV": 0.0, "absorption_of_a_small_sphere_in_water_um2_per_um3": {"400 to 700 nm": 23, "700 to 1350 nm": 2.2}, "mean_interband_ε2_from_800_to_2500_nm": 54}, "ground_state": {"method": "r²SCAN", "program": "dft", "energy_above_hull_meV_per_atom": 42, "magnetic_order": "none"}, "notes_on_the_results": {"notes": ["The free electrons' plasma energy is 5.65 eV (5.7 across c and 5.6 along c). The mean ε₁ first rises through zero at 7.49 eV, but with an ε₂ of 2.5 that is too damped to count as a plasmon. With such a loss a zero counts only if its width is under a fifth of its energy, and this one's width is 2.42 eV. The mean ε has no plasmon up to 22 eV.", "Up to 8 eV, the mean ε₂ of the transitions between bands has a local peak of 6.8 at 4.1 eV. It is already over 1 at 0.3 eV, the lowest energy that is looked at, so no onset is given.", "At 633 nm, depending on the polarisation, it reflects 84% across c and 77% along c, a contrast of 7 points.", "Between 0.5 and 5 eV, a small sphere of it in water absorbs with its most prominent peak at 3.35 eV, where its cross-section for each volume is 75 μm² per μm³ and ε is −3.9 + 4.6i for the polarisation that absorbs most. By 5 eV that cross-section has risen further, to 96. The sphere's plasmon needs ε₁ near −3.5 and a small ε₂."]}, "run_times": {"this_property": ["r²SCAN single point with independent-particle optics (11 atoms, 396 k-points, 153 bands, k·p interpolation between the k-points): 2.0 min on 4 vCPUs (AMD EPYC)."]}}